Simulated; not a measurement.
{"film": "amorphous InGaZnO₄ of low density (5.24 g/cm³)", "defect": "one H in an oxygen vacancy", "series": "Single H atoms in oxygen vacancies in amorphous InGaZnO₄ of low density (5.24 g/cm³), from site to site", "method": "Plane-wave PAW DFT in our DFT code, at the one k-point (¼, ¼, ¼) and at the film's own fixed lattice. r²SCAN found the structures, with the middle of a smooth cutoff at 330 eV in the searches and then at 540 eV. HSE06, DD-PBE0 and HISS are single points at those structures, at 510 eV. DD-PBE0 has 1/ε∞ = 0.307 of exact exchange, by the film's calculated ε∞, and HISS is a double range-separated hybrid. An even number of electrons was relaxed without spin, and then tested for a lower magnetic state in r²SCAN, but in the hybrids only at saddles with a narrow gap. \"HSE06, relaxed\" is no single point, but has each structure converged again in HSE06. At each charge DFT relaxed starting structures about the site, and for a full shell that stayed there a learned potential proposed more. The lowest form at the site was taken, which needn't be the lowest in the cell. Where hops were searched, it then settled, step by step, into any lower minimum that it reaches with its electrons kept, either over less than 0.2 eV or, if that minimum is no hop away, by a way no higher than its lowest hop. Values are for the settled form unless they say otherwise. Only forms with the H on metal were searched, and a hydroxyl beside trapped electrons may lie lower. Further electrons count as the defect's if a metal within 4.2 Å of the H has a good share of them, so their trap may be a new bond beside it. Some starts at −1 moved metals or an O by 1 to 3 Å to make room for one, and how fast such a form arises is unknown. The learned potential followed up only the first round of those starts, and only where that gave a new or lower form. A formation energy has the Fermi level at the conduction edge, counts O from ½O₂ and H from ½H₂ at rest, and has Kumagai and Oba's correction for a charge's images. A level (q/q′) is the Fermi level at which those charges tie. Levels are counted from the same method's conduction edge in the perfect cell, with its atoms at rest, so a negative one is in the gap and a positive one in the band. That edge is at Γ, from a 2×2×2 mesh. Electrons that spread over more than a quarter of the atoms are the band's, and give no value. Atoms' shares and charges, lengths and harmonic wavenumbers are r²SCAN's. A free energy adds the ideal gas and three modes for each atom that comes or goes, and no other change in the film's vibrations or edges. To see whether the glass itself had relaxed, each full shell's form was undone, with any missing O put back in the best of up to 25 holes. A form one hop away wasn't, and may include such a gain. It's the end of one of the lowest few hops, and others may end lower. In, Ga and Zn count as bonded to O within 2.65, 2.35 and 2.5 Å, and to H within 2.45, 2.2 and 2.25. A bond to O is broken or made if it passes that by 0.15 Å on both sides. Coordinates are in Å from the O, the vacant site, the H or the middle of two H.", "film's_making": "The film is modelled by 8 cubic, periodic and stoichiometric cells of 168 atoms, with no surface and no hydrogen of their own. A learned potential cooled each from a melt, at 10 K/ps from 1,900 to 700 K, in a swollen box that it then released, which left it less dense, with wider voids. r²SCAN relaxed the cells to zero pressure, though a cube keeps a shear stress of about 1 GPa, and aged them: it put a vacancy (neutral, and +2) or a proton at each O, or a hydride beside each metal atom, relaxed, undid that and relaxed again, and kept any form that was over 0.04 eV lower with no O–O or metal–metal bond. A wider search can still find lower ones. A sputtered or ALD film isn't made so, and its structure may differ.", "known_errors": "At 34 sites r²SCAN's search was repeated with twice the effort and another seed. Of their 60 forms, 49 kept their energy within 0.05 eV. Seven came out lower, by up to 0.4 eV (about 30% of r²SCAN's gap), and four higher, by up to 0.75. Forms in five compositions were relaxed again in cells eight times as large, in r²SCAN at the lower cutoff and with no new search. Some bare vacancies then gave their electrons to the band, and fell by 0.4 to 1.5 eV (30% of r²SCAN's gap or more), so the small cell can hold forms that a film wouldn't. They were all three neutral ones whose filled level lay within 0.3 eV of the conduction edge, three of 13 from there to 0.7, and seven of nine at +1 within 0.6, but none of 13 deeper forms. With electrons kept at the defect, 39 levels moved by 0.05 eV (root mean square; 4% of that gap), and 81 formation energies by 0.06, but 20 others, in which more than five atoms move over 0.5 Å, by 0.18 (15%). At the same structures, 16 r²SCAN levels differed in VASP by 0.04 eV, and 40 formation energies by 0.07 (root mean squares; 3 and 5% of the gap). From each method's conduction edge, 29 levels lay on average 0.57 eV higher in r²SCAN than in the RPA with G₀W₀'s edge, and 0.40 higher in HSE06 (19 and 14% of G₀W₀'s gap). DD-PBE0's and HISS's differed from the RPA's by 2 and 5% of it (root mean squares), though their gaps are 17% wider. Those tests were made before starts that rearrange the film were added at −1. With about twice the starts, that form's energy then stayed within 0.05 eV at 11 of 16 sites, fell at two, by up to 0.7 eV (about half of r²SCAN's gap), and rose at three, by up to 0.5. In cells eight times as large, 20 forms with two electrons trapped beside one H were relaxed again too. Five of the nine whose filled level lay over r²SCAN's conduction edge or within 0.3 eV of it gave them to the band, but none of 11 deeper ones. With their electrons kept, their levels moved by 0.05 eV (root mean square; 3% of r²SCAN's gap). ", "lab_check": "We found no measured thermodynamic level or formation energy of this defect in an amorphous film, so those and their trends with composition are unchecked. In crystalline ZnO, r²SCAN makes H on an O site a shallow donor, as is observed. Five of hydrogen's harmonic wavenumbers in crystalline ZnO and In₂O₃ were 5.3% from measured ones in r²SCAN (root mean square, with the stretches' anharmonicity taken out), which just misses our bar of 5%. This defect's two were 8% low and 5% high. HSE06's gap of amorphous InGaZnO₄ is 21% under measured ones, and DD-PBE0's and HISS's are 8 to 9% over.", "cell": {"atoms": "In24 Ga24 Zn24 O96", "side_Å": 13.43, "film's_density_g/cm³": 5.24}, "site": "cell 1, site 167 (InGaZn), an O that was chosen at random, apart from its cell's others", "that_O_in_the_perfect_film": {"its_metals_(and_how_many_O_each_has)": "Ga at 1.91 Å (4 O), Zn at 1.95 Å (4 O), In at 2.17 Å (5 O)", "Bader_charge_e": -1.29, "electron's_potential_energy_over_the_mean_at_O_eV": -0.35, "atoms_within_3.5_Å_xyz": "O 0.00 0.00 0.00; Ga -0.48 1.74 0.61; Zn 1.41 -0.74 1.14; In -1.55 -1.00 -1.14; O -1.27 2.18 -1.01; Zn -1.57 -0.66 2.18; O -1.67 1.29 1.91; O 1.66 0.91 2.28; O -2.31 -1.92 0.73; In 0.11 1.79 -2.56; O -0.95 -0.09 -2.98; O 0.14 -1.28 2.87; O 2.68 -2.06 0.63; O 0.44 3.31 1.04"}, "cell's_gap_eV": {"r²SCAN": 1.5, "HSE06": 2.66, "DD-PBE0": 3.92, "HISS": 3.55, "HSE06, relaxed": 2.73}, "calculated_static_permittivity_in_the_correction": 10.0, "charges": [{"charge": "+1", "starting_structures": "27", "hydrogen_is": "H on metal", "hydrogen": [{"nearest_O_Å": 2.788, "its_metals": "Zn at 1.81 Å (3 O), In at 1.97 Å (4 O)", "Bader_charge_e": -0.45}], "from_the_chosen_site_Å": 0.58, "film's_change": {"furthest_move": "Ga by 1.03 Å", "move_over_0.5_Å": "1 Ga", "bonds_made": "1 Ga–O"}, "atoms_within_3.5_Å_xyz": "H 0.00 0.00 0.00; Zn 1.32 -0.16 1.22; In -1.58 -0.43 -1.10; Zn -1.60 0.01 2.20; O -2.33 -1.30 0.80; O -1.26 2.52 -0.96; O 0.09 -0.66 2.91; O 2.64 -1.43 0.68; O -0.95 0.48 -2.91; O 1.32 -1.83 -2.25; O -1.64 1.95 1.94; O 1.66 1.48 2.33; O -1.41 -2.47 -1.66; Ga -1.04 3.20 0.73; In 0.15 2.37 -2.51", "H's_wavenumbers_cm⁻¹": [1188, 711, 631], "formation_energy_eV": {"r²SCAN": 3.66, "HSE06": 3.7, "DD-PBE0": 4.25, "HISS": 4.31, "HSE06, relaxed": 3.73}, "of_which_the_images'_correction_in_r²SCAN_eV": 0.12, "a_lower_form_one_hop_away": {"hop": "from H on metal to a hydroxyl", "barrier_in_r²SCAN_eV": 1.78, "formation_energy_eV": {"r²SCAN": 3.38, "HSE06": 3.45, "DD-PBE0": 4.08, "HISS": 4.29, "HSE06, relaxed": 3.47}}, "to_add_for_a_free_energy_eV": {"for its O, against 0.2 bar of O₂": {"100 °C": -0.38}, "for its H, against 0.05 bar of H₂": {"100 °C": 0.27, "250 °C": 0.39}, "note": "Those two gases can't be in equilibrium together. In H₂, water sets a far lower potential for O, which wasn't calculated."}}, {"charge": "0", "starting_structures": "11, of which 4 gave electrons to the conduction band", "hydrogen_is": "H on metal", "hydrogen": [{"nearest_O_Å": 2.582, "its_metals": "Ga at 1.64 Å (3 O), Zn at 1.95 Å (3 O)", "Bader_charge_e": -0.47}], "trapped_electrons": {"of_the_highest_filled_level": "In with 4 O has 37% (and gains 0.51 e)"}, "from_the_chosen_site_Å": 1.04, "film's_change": {"furthest_move": "O by 0.62 Å", "move_over_0.5_Å": "1 O", "bonds_broken": "2 In–O", "bonds_made": "1 Zn–O"}, "trapped_electrons'_Kohn–Sham_level_eV": {"r²SCAN": -0.24, "HSE06": -0.75, "DD-PBE0": -1.82, "HISS": -1.24, "HSE06, relaxed": -0.85}, "formation_energy_eV": {"r²SCAN": 4.18, "HSE06": 4.0, "DD-PBE0": 4.05, "HISS": 4.25, "HSE06, relaxed": 4.0}}, {"charge": "−1", "starting_structures": "74, of which 16 gave electrons to the conduction band, 5 trapped their charge elsewhere in the film and 5 went to another place or bonding", "hydrogen_is": "H on metal", "hydrogen": [{"nearest_O_Å": 2.551, "its_metals": "Ga at 1.68 Å (4 O), Zn at 1.97 Å (2 O)", "Bader_charge_e": -0.48}], "trapped_electrons": {"of_the_highest_filled_level": "In with 4 O has 22% (and gains 0.68 e), Zn with 2 O has 18% (and gains 0.50 e)", "closest_of_those_metals": "In–Zn at 2.61 Å, against 3.74 in the perfect film"}, "from_the_chosen_site_Å": 1.36, "film's_change": {"furthest_move": "Zn by 1.49 Å", "move_over_0.5_Å": "1 Zn, 1 O and 1 Ga", "bonds_broken": "1 In–O, 1 Ga–O and 2 Zn–O", "bonds_made": "1 Ga–O and 1 Zn–O"}, "atoms_within_3.5_Å_xyz": "H 0.00 0.00 0.00; Ga -1.04 0.91 0.95; Zn -0.10 -1.96 -0.11; O 0.28 0.42 2.50; O -2.14 1.29 -0.71; In -0.91 0.92 -2.35; O 0.59 2.40 -1.72; O -0.63 2.72 1.21; O -2.48 0.29 1.93; O 0.64 -0.21 -3.20; O 1.49 -2.90 0.50; Zn 2.21 1.50 -2.02; Zn 0.73 3.28 -0.06; In -2.59 -1.98 -0.92", "H's_wavenumbers_cm⁻¹": [1356, 821, 721], "trapped_electrons'_Kohn–Sham_level_eV": {"r²SCAN": -0.58, "HSE06": -1.21, "DD-PBE0": -2.28, "HISS": -1.7, "HSE06, relaxed": -1.28}, "formation_energy_eV": {"r²SCAN": 4.36, "HSE06": 3.93, "DD-PBE0": 3.49, "HISS": 3.93, "HSE06, relaxed": 3.9}, "of_which_the_images'_correction_in_r²SCAN_eV": 0.11, "to_add_for_a_free_energy_eV": {"for its O, against 0.2 bar of O₂": {"100 °C": -0.38}, "for its H, against 0.05 bar of H₂": {"100 °C": 0.3}, "note": "Those two gases can't be in equilibrium together. In H₂, water sets a far lower potential for O, which wasn't calculated."}}], "level_(+1/−1)_from_the_conduction_edge_eV": {"r²SCAN": 0.35, "HSE06": 0.11, "DD-PBE0": -0.38, "HISS": -0.19, "HSE06, relaxed": 0.08}, "that_level_with_the_lower_forms_one_hop_away_eV": {"r²SCAN": 0.49, "HSE06": 0.24, "DD-PBE0": -0.3, "HISS": -0.18, "HSE06, relaxed": 0.21}, "stable_charge_at_the_conduction_edge,_before_any_hop": {"r²SCAN": "+1", "HSE06": "+1", "DD-PBE0": "−1", "HISS": "−1", "HSE06, relaxed": "+1"}, "those_methods_agree_on_it": false, "formation_energy_of_this_site's_vacancy_with_no_H,_before_any_settling_elsewhere,_by_charge_eV": {"+2": {"r²SCAN": 4.44, "HSE06": 4.71, "DD-PBE0": 5.79, "HISS": 5.7, "HSE06, relaxed": 4.76}, "0": {"r²SCAN": 3.91, "HSE06": 3.7, "DD-PBE0": 3.83, "HISS": 4.14, "HSE06, relaxed": 3.69}}, "energy_of_filling_it_from_H₂,_for_each_H,_with_electrons_at_the_conduction_edge_eV": {"from charge 0 to +1": {"r²SCAN": -0.26, "HSE06": 0.0, "DD-PBE0": 0.43, "HISS": 0.17, "HSE06, relaxed": 0.04}, "from charge +2 to +1": {"r²SCAN": -0.79, "HSE06": -1.0, "DD-PBE0": -1.54, "HISS": -1.38, "HSE06, relaxed": -1.03}}, "notes": ["At charge 0, in r²SCAN, the highest filled level lies over the conduction edge or within 0.6 eV of it, so in a larger cell the band may take its electrons.", "At charge −1, a start whose charge was trapped further off, and so doesn't count as this defect's, lay 0.6 eV lower in the search.", "At charge −1, a start in which the vacancy or its H went to another place or bonding lay 0.3 eV lower in the search."], "note_on_the_runs": "A run of rough relaxations has up to four, with the time of all and the steps of the longest.", "run_times": ["rough r²SCAN relaxations of a search, in our DFT code, 32 runs (168 atoms): 49 to 865 s each on 8 vCPUs (AMD EPYC, Intel Xeon).", "relaxations with a learned potential, and not DFT, 2 runs (168 atoms): 6 to 7 s each on one shared H100.", "rough r²SCAN relaxations of a search, in our DFT code, 22 runs (168 atoms): 166 to 3,445 s each on 4 vCPUs (AMD EPYC, Intel Xeon).", "r²SCAN relaxation and single point, in our DFT code, 3 runs (168 atoms): 259 to 791 s each on 8 vCPUs (AMD EPYC, Intel Xeon).", "single points in HSE06, DD-PBE0, HISS, with the search for lower states, in our DFT code, 3 runs (168 atoms): 41 to 55 s each on one H200.", "HSE06 relaxation and single point, in our DFT code, 2 runs (168 atoms): 21 to 27 s each on one H200.", "r²SCAN force constants by finite differences, in our DFT code, 3 runs (168 atoms): 249 to 298 s each on 8 vCPUs (AMD EPYC).", "single points in HSE06, DD-PBE0, HISS, with the search for lower states, in our DFT code (168 atoms): 112 s on one H100.", "HSE06 relaxation and single point, in our DFT code, 2 runs (168 atoms): 22 to 59 s each on one H100.", "the molecule O₂ in each method, in our DFT code (2 atoms): 46 s on one H200.", "the molecule H₂ in each method, in our DFT code (2 atoms): 47 s on one H200.", "r²SCAN relaxation and single point, in our DFT code (168 atoms): 16 s on one H200.", "single points in r²SCAN, HSE06, DD-PBE0, HISS, with the search for lower states, in our DFT code (168 atoms): 133 s on one H200.", "single points in HSE06, with the search for lower states, in our DFT code (168 atoms): 43 s on one H200."]}